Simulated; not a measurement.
{"formula": "Nb4NiSi", "space_group": "I422", "property": "optical response and colour of a metal", "method": {"name": "r²SCAN", "program": "dft", "known_error": "In our tests on 21 metals, its reflectance near 633 nm missed the measured one by 4 percentage points in the median, but by 19 to 28 in copper, TiN and AuAl₂, and in an earlier test by 38 in VN."}, "notes": ["The spectrum is that of independent particles, without local fields or spin–orbit coupling. The free electrons' damping isn't calculated, but taken as 0.1 eV. The transitions between bands are smeared by 0.1 eV, and their lifetimes, which would smooth peaks and dips, are left out.", "A reflectance is a flat surface's at normal incidence, and the colour is that of its mirror reflection in daylight. They and ε are means over polarisations. The film is free-standing and has that mean ε, and the sunlight is AM1.5G. The sphere is far smaller than the wavelength, and a value for a range is a mean over photon energy.", "The lowest plasmon is taken as the first energy at which ε₁ rises through zero with an ε₂ under 2, or under 5 if that zero is sharp. The strongest peak of energy loss can lie far higher. Over 8 eV ε₁ often grazes zero, so the plasmon can be many eV wide, and another zero could have counted. Its energy hasn't been tested against measurement."], "caution": "The crystal's structure or ground state is in some doubt; see the notes after the results.", "values": {"unscreened_plasma_energy_of_free_electrons_eV": 2.65, "polarisation_of_plasmon_and_onset": "none, as they are those of the mean ε", "lowest_plasmon_eV": 19.85, "interband_onset_eV": null, "reflectance_percent": {"450 nm": 53, "550 nm": 56, "633 nm": 52, "650 nm": 53}, "permittivity_at_633_nm": {"ε1": 4.8, "ε2": 22}, "interband_ε2": {"0.5 eV": 104, "0.75 eV": 58, "1 eV": 48, "1.25 eV": 38, "1.5 eV": 30, "2 eV": 22, "3 eV": 20, "5 eV": 12}, "colour_CIELAB": {"L*": 79, "a*": -3, "b*": 2, "C*": 3}, "sunlight_absorbed_by_an_opaque_piece_percent": 41, "daylight_through_a_10_nm_film_percent": 18, "width_of_hyperbolic_range_eV": 0.0, "absorption_of_a_small_sphere_in_water_um2_per_um3": {"400 to 700 nm": 11, "700 to 1350 nm": 4.4}, "mean_interband_ε2_from_800_to_2500_nm": 51}, "structure": {"cell": {"a": 6.183, "c": 5.007}, "sites": [["Nb", "8j", 0.3418, 0.8418, 0.25], ["Ni", "2a", 0, 0, 0], ["Si", "2b", 0, 0, 0.5]], "relaxed_in": "r²SCAN", "starting_structure": "a guess, made by putting other elements into another crystal's structure, and relaxing or resizing it with learned potentials"}, "ground_state": {"method": "r²SCAN", "program": "dft", "energy_above_hull_meV_per_atom": 9, "magnetic_order": "none"}, "notes_on_the_results": {"notes": ["The free electrons' plasma energy is 2.65 eV (2.6 across c and 2.7 along c). The mean ε₁ first rises through zero at 0.90 eV, but with an ε₂ of 50 that is too damped to count as a plasmon. The lowest zero that is sharp, or has little loss, is the plasmon at 19.85 eV. By axis, the lowest plasmons are: none under 8 eV (a zero at 1.05 eV is too damped) across c and 6.73 eV (a zero at 0.26 eV is too damped) along c.", "The mean ε₂ of the transitions between bands is already over 1 at 0.3 eV, the lowest energy that is looked at, so no onset is given. A clear window, in which it stays under 1 just above the plasmon, is looked for only where the plasmon lies under 5 eV.", "At 633 nm, by axis, ε is 7.4 + 23i across c and −0.19 + 20i along c.", "The absorption of a small sphere of it in water has no strong, clear peak between 0.5 and 5 eV, but rises to 45 μm² per μm³ by 5 eV. The sphere's plasmon needs ε₁ near −3.5 and a small ε₂.", "From 1.06 eV to 1.97 eV, ε₁ is negative for one polarisation and positive for another, and that is the widest of several such stretches. But to count as hyperbolic it has to be larger in size than ε₂ in both, and no such range is 0.05 eV wide. Within that stretch it comes nearest at 1.81 eV, where ε is 4.1 + 23i across c and −3.8 + 21i along c.", "The remaining notes are on the crystal's structure and ground state.", "The crystal lies 9 meV per atom above another structure of this formula, one from our own calculations in space group P4/nbm."]}, "run_times": {"this_property": ["r²SCAN single point with independent-particle optics (6 atoms, 9×9×9 k-mesh, 93 bands, k·p interpolation between the k-points): 68 s on 4 vCPUs (AMD EPYC)."]}}